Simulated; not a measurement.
{"material": "amorphous Hf₉₂Ta₈ oxide", "family": "amorphous high-κ oxides", "design": {"base": "Hf", "second": "Ta", "second_percent": 8, "third": null, "third_percent": 0, "fourth": null, "fourth_percent": 0, "nitrogen": 0}, "nominal_atomic_percent": {"Hf": 30.26, "O": 67.11, "Ta": 2.63}, "method": "The learned potential PET-MAD-S 1.6 cooled 6 melts of about 100 atoms (starting temperature 4300 to 4500 K) at 95 to 300 K/ps, with its pressure corrected to DFT's, to 45% of their starting temperature, and then to 300 K in a few ps. r²SCAN+rVV10 then relaxed each glass's atoms and volume at 0 K. Springs kept the hot anions from pairing. So fast a quench leaves more disorder than a real glass has, and the composition may really crystallise or unmix. VASP then calculated the cells in r²SCAN+rVV10 at one k-point, without spin. A cell counts as relaxed if no force is over 0.15 eV/Å. A learned potential proposes how the ions follow a strain or a field, and directions in which it slides are pinned. That can leave one cell's modulus a fifth too high. The moduli are Voigt's averages, an upper bound. Neighbours are counted within 1.32 times the cation's usual distance to its three nearest anions, and their means are over the cations. The mean bond length averages each kind of bond's median. The formation energy is from the elements' crystals and molecules, whose runs had their own cutoff and k-meshes, with no correction. The electrons' responses are plain r²SCAN's. The spectrum is of independent electrons on a finer mesh, with the empty bands raised by HSE06's shift. Tauc's line is fitted where α is 30,000 to 200,000 per cm, and no gap is given where it ends well below the cells' lowest transitions. The index is at 633 nm, from ε∞ in a finite field, with that spectrum's dispersion.", "check_against_measurements": {"summary": "Against measurements on dense films and bulk glasses of oxides and oxynitrides, this method's mean error, and its root-mean-square error in a change, were: density 1% low and 5% (45 cases); Young's modulus 18% low and 21% (29 cases); index 1% high and 3% (34 cases); dielectric constant κ 3% low and 37% (76 cases); Tauc gap 13% low and 23% (31 cases, and 1 with no value). Over amorphous materials of all sorts, they were 1% high and 2% for 50 bond lengths, and 1% high and 13% for 53 coordination numbers. No formation energy or thermal conductivity was compared.", "properties": {"density": {"bar": "met", "least_change_taken_as_resolved": "12%"}, "Young's modulus": {"bar": "missed, with an error in a change of 21% (23% among films), against a bar of 11% and 64% for predicting no change", "least_change_taken_as_resolved": "26%"}, "refractive index": {"bar": "missed, with an error in a change of 4.1% among films, against a bar of 3.5% and 19% for predicting no change", "least_change_taken_as_resolved": "7%"}, "dielectric constant κ": {"bar": "missed, with an error in a change of 37% (45% among films), against a bar of 15% and 90% for predicting no change", "least_change_taken_as_resolved": "57%"}, "Tauc gap": {"bar": "missed, with an error in a change of 23%, against a bar of 9% and 39% for predicting no change", "least_change_taken_as_resolved": "26%"}, "mean bond length": {"bar": "missed, with an error in a change of 2.7% among films, against a bar of 2% and 22% for predicting no change", "least_change_taken_as_resolved": "4%"}, "mean coordination number": {"bar": "missed, with an error in a change of 13% (15% among films), against a bar of 10% and 69% for predicting no change", "least_change_taken_as_resolved": "17%"}}}, "density_g_per_cm3": {"mean": 9.421, "standard_error": 0.11, "cells": 6}, "youngs_modulus_gpa": {"mean": 139.157, "standard_error": 7.986, "cells": 6}, "refractive_index": {"mean": 2.118, "standard_error": 0.012, "cells": 4}, "static_dielectric_constant": {"mean": 21.042, "standard_error": 0.301, "cells": 4}, "tauc_gap_ev": {"mean": 5.074, "standard_error": 0.118, "cells": 4}, "mean_coordination": {"mean": 6.404, "standard_error": 0.052, "cells": 6}, "mean_bond_length_angstrom": {"mean": 2.097, "standard_error": 0.003, "cells": 6}, "formation_energy_ev_per_atom": {"mean": -3.661, "standard_error": 0.012, "cells": 6}, "reuss_lower_bound_on_youngs_modulus_gpa": 106.985, "neighbours": {"Hf": {"O": {"number": 6.429, "median_distance_angstrom": 2.105}}, "O": {"Hf": {"number": 2.896, "median_distance_angstrom": 2.105}, "Ta": {"number": 0.243, "median_distance_angstrom": 1.993}}, "Ta": {"O": {"number": 6.125, "median_distance_angstrom": 1.993}}}, "spectrum": {"note": "Near and below the gap it includes the defect states that so fast a quench leaves.", "photon_energy_ev": [4.1, 4.6, 5.1, 5.6, 6.1, 6.6, 7.1, 7.6, 8.1], "epsilon_2": [0.0, 0.0, 0.034, 0.309, 0.941, 2.084, 3.589, 4.792, 5.376]}, "notes_on_the_results": {"remarks": ["1 of the 6 melts showed Bragg peaks at first, and ended amorphous only when cooled again, faster.", "HSE06's highest filled and lowest empty levels at Γ, which may be a defect's, lie 5.32, 4.89, 5.11, 5.13 eV apart in the cells. It puts the six levels on each side of the gap 1.11 eV further apart, on average, than r²SCAN does.", "Tauc's line is fitted to the cells' mean r²SCAN spectrum of independent electrons, raised by that much, where α is 30,000 to 200,000 cm⁻¹. α first reaches 10,000 cm⁻¹ at 5.30 eV and 100,000 cm⁻¹ at 6.05 eV.", "The cells' own indices are 2.105, 2.125, 2.094, 2.147, and those cells' mean density is 9.517 g/cm³."]}, "run_times": ["melt and quench on the learned potential PET-MAD-S 1.6 (with VASP's single points, to correct its pressure), 6 runs (100 to 101 atoms): 3,128 to 9,384 s each on 4 vCPUs (AMD EPYC, Intel Xeon).", "r²SCAN+rVV10 relaxation in VASP, 6 runs (100 to 101 atoms): 362 to 1,089 s each on 16 vCPUs (AMD EPYC).", "r²SCAN response to a field in VASP, 4 runs (100 to 101 atoms): 879 to 1,934 s each on 16 vCPUs (AMD EPYC, Intel Xeon).", "r²SCAN+rVV10 force constants in VASP, 4 runs (100 to 101 atoms): 587 to 951 s each on 16 vCPUs (AMD EPYC, Intel Xeon).", "r²SCAN+rVV10 elastic constants in VASP, 6 runs (100 to 101 atoms): 887 to 1,395 s each on 16 vCPUs (AMD EPYC, Intel Xeon).", "HSE06 levels in VASP, 4 runs (100 to 101 atoms): 216 to 419 s each on 16 vCPUs (AMD EPYC, Intel Xeon).", "r²SCAN optical spectrum in VASP, 4 runs (100 to 101 atoms): 643 to 1,176 s each on 16 vCPUs (AMD EPYC, Intel Xeon)."]}